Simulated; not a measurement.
{"formula": "SrTiTeO6", "space_group": "P-31c", "property": "refractive index and optical absorption", "method": {"name": "r²SCAN by independent particles, moved to HSE06's gap, without excitons, local fields, phonons or spin–orbit coupling", "program": "dft", "known_error": "In our tests on 54 crystals with direct gaps over 1.2 eV, it missed the refractive index measured below the gap by 3% on average, while Abbe numbers were about a quarter too high, and absorption near the edge was often only half the measured."}, "notes": ["If p, d or f levels of Te form a band edge, spin–orbit coupling mixes them, which can brighten a weak or forbidden transition, though not one that parity forbids, and can shrink the spread between polarisations.", "The onsets share the error of HSE06's gap. In our tests on 35 oxides of early transition metals to which it gave over 4 eV, HSE06's gap was always wider than the measured one, mostly an edge of absorption, by 1.0 eV on average.", "The remaining notes are on the crystal's structure and ground state.", "In a wide-gap oxide of Ti, V, Nb, Ta, Mo or W, the gap in r²SCAN is typically 0 to 15% below the measured edge of absorption, by our tests."], "structure": {"cell": {"a": 5.198, "c": 10.709}, "sites": [["Sr", "2b", 0, 0, 0], ["Ti", "2c", "1/3", "2/3", 0.25], ["Te", "2d", "2/3", "1/3", 0.25], ["O", "12i", 0.006, 0.3852, 0.649]], "relaxed_in": "r²SCAN", "starting_structure": "a calculated one from the Alexandria database"}, "values": {"refractive_index_at_long_wavelengths": 1.9, "electronic_permittivity": 3.63, "refractive_index_at_589_nm": 1.94, "refractive_index_at_589_nm_by_polarisation": {"across c": 1.98, "along c": 1.86}, "birefringence_at_long_wavelengths": 0.109, "birefringence_at_589_nm": 0.122, "abbe_number": 31, "onset_of_direct_absorption_at_1_per_μm_eV": 4.88, "onset_above_band_gap_eV": 0.5, "onset_of_direct_absorption_at_10_per_μm_eV": 5.16, "direct_absorption_at_589_nm_per_μm": 0, "efficiency_of_an_ideal_solar_cell_0.5_μm_thick_by_direct_absorption_percent": 0.0}, "ground_state": {"method": "r²SCAN", "program": "dft", "energy_above_hull_meV_per_atom": 0, "magnetic_order": "none"}, "notes_on_the_results": {"notes": ["Every transition is moved up by 1.24 eV, which makes the least direct gap 4.51 eV, as in HSE06. The band gap in HSE06 is 4.38 eV, and without phonons nothing is absorbed between the two.", "The transition across r²SCAN's least direct gap, at Γ, is forbidden or nearly so: its Kane energy 2|p|²/m is under 0.01 eV. The first transition at that point whose mean Kane energy is 1 eV or more lies 0.76 eV higher.", "Direct absorption that is under 1 per μm, but can still matter in a thick piece, begins at the least direct gap of 4.51 eV.", "Some polarisation reaches 1 per μm at 4.87 eV, and at 4.96 eV all of them do, a spread of 0.09 eV. By axis, it is first reached at 4.87 eV across c and 4.96 eV along c.", "Up to 12 eV, the mean ε₂, smoothed, has peaks of 3.9 at 5.9 eV, 5.3 at 8.3 eV, 4.4 at 9.7 eV and 4.9 at 11.9 eV."]}, "run_times": {"this_property": ["HSE06 single point (18 atoms, 32 k-points): 18 s on 16 vCPUs (AMD EPYC).", "r²SCAN single point with independent-particle optics, 2 runs (18 atoms, 75 k-points): 14 s (1 k-point for the optics, 49 empty bands) and 2.7 min (74 empty bands) on 4 vCPUs (AMD EPYC).", "Together these used 16 vCPU-minutes."]}}